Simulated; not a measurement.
{"formula": "Ta2NbMo3", "space_group": "P4/mmm", "property": "plasma frequency and Fermi velocity", "method": {"name": "r²SCAN", "program": "The DFT code and BoltzTraP2 26.3.1", "known_error": "In our tests on 28 metals, its plasma frequencies missed the measured ones by 13% in the median and were mostly too high, most of all in the magnets Fe and FeSn, at 1.7 and 2.6 times the measured."}, "notes": ["BoltzTraP2 interpolated the bands from 480 irreducible k-points. The sums over the Fermi surface are at 300 K, without spin–orbit coupling. The plasma frequency is Drude's, unscreened. All electrons are taken to have one mean free path λ, which isn't calculated. Correlations that make electrons heavier are left out."], "values": {"plasma_frequency_eV": 7.58, "rms_fermi_velocity_1e5_m_per_s": 8.26, "resistivity_times_mean_free_path_1e-16_ohm_m2": 7.48, "lowest_plasma_frequency_eV": 6.79, "highest_plasma_frequency_eV": 7.95, "resistivity_times_mean_free_path_along_best_axis_1e-16_ohm_m2": 6.84, "resistivity_times_mean_free_path_along_worst_axis_1e-16_ohm_m2": 9.21}, "structure": {"cell": {"a": 3.216, "c": 9.654}, "sites": [["Ta", "2g", 0, 0, 0.3336], ["Nb", "1a", 0, 0, 0], ["Mo", "1d", 0.5, 0.5, 0.5], ["Mo", "2h", 0.5, 0.5, 0.1664]], "relaxed_in": "r²SCAN", "starting_structure": "a calculated one from the Alexandria database"}, "ground_state": {"method": "r²SCAN", "program": "dft", "energy_above_hull_meV_per_atom": 2, "magnetic_order": "none"}, "notes_on_the_results": {"notes": ["The plasma frequency is 7.95 eV in the ab plane and 6.79 along c, with a root mean square of 7.58. On their own k-mesh, these sums have 0.54 states per eV and atom at the Fermi level.", "The resistivity times λ is 6.84 × 10⁻¹⁶ Ω m² in the ab plane and 9.21 along c, with a harmonic mean of 7.48."]}, "run_times": {"this_property": ["r²SCAN single point with band energies, 4 runs (6 atoms, 432 k-points): from 10 s (bands at 84 k-points) to 25 s (bands at 320 k-points) on 4 vCPUs (AMD EPYC), summing to 73 s.", "r²SCAN single point with band energies (6 atoms, 432 k-points, bands at 480 k-points): 7 s on 16 vCPUs (AMD EPYC).", "BoltzTraP2, band interpolation and Boltzmann transport, 3 runs (6 atoms, 9 bands): from 13 s (198 irreducible k-points) to 19 s (480 irreducible k-points) on 4 vCPUs (Intel Xeon), summing to 47 s.", "Together these used 9.9 vCPU-minutes."]}}